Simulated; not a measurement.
{"molecule": "ZrI4", "what": "The cross section and rate for the ionisation of zirconium tetraiodide by electrons, with its polarisability, in the gas", "formula": "I4Zr", "about": "Each species is calculated as one molecule in vacuum, in its lowest form found. Molecules are chosen to fill series, and some have never been made.", "series": ["The ions of MI4, in the gas", "The ions of ZrX4, in the gas", "The ions of ZrCl₄₋ₙIₙ, in the gas", "The ions of ZrIₙ, in the gas"], "method": {"structure": "The lowest form found of the neutral, a singlet, from starts that the learned potential OrbMol-v2 proposed. It was relaxed in ωB97X-D3(BJ), in PySCF.", "cross_section": "The binary-encounter-Bethe (BEB) model of Kim and Rudd (Phys. Rev. A 50, 3954), a formula with no fitted constant, on the binding and kinetic energies of Hartree–Fock orbitals from PySCF 2.15.1. Those are in def2-TZVP. The level with the largest share (91%) of the orbital that ωB97X-D3(BJ)'s ion lacks is moved to ωB97M-V's vertical ionisation energy, as is any that lies above that, and the others keep Hartree–Fock's energies, which are often too deep. The rates depend strongly on those levels, so they're rougher than the peak. It's the total over all the ions that a collision gives, but leaves out excitation followed by autoionisation. Orbitals of like energies are listed together. Atoms beyond Ne have that basis uncontracted, and SBKJC core potentials, after Huo and Kim (Chem. Phys. Lett. 319, 576). Ionisation from those cores is left out.", "on_G₀W₀'s_levels": "The same sum, on ωB97X-D3(BJ)'s orbitals in that basis, with their binding energies from PySCF's G₀W₀ (density-fitted, by analytic continuation), and with no level moved. Each estimates a band of the photoelectron spectrum, without spin–orbit coupling, though beyond about 20 eV a real band often breaks up into satellites. Levels that DFT puts deeper than 40 eV only keep DFT's energies, and are marked so. A level's make-up is Löwdin's, in the free atoms' orbitals.", "dipole_and_polarisability": "ωB97M-V without its VV10 term, in PySCF, with all electrons in x2c-TZVPPall and diffuse functions. The polarisability is the electronic part alone, from the dipole in small static fields."}, "checks_against_measurements": ["On 1 measured peak cross section of a transition metal's compound, BEB on Hartree–Fock's levels is off by 0.30 Å² (2.0%), but that is too few to judge. BEB on G₀W₀'s levels is off by 9.7%.", "The rates, and the cross sections away from the peak, aren't checked.", "On 23 measured first photoelectron bands of transition metals' compounds (mostly closed shells), G₀W₀ is off by a mean of 0.25 eV (2.6%) and at most 0.7 eV, which passes the limit of 5% that was set beforehand. Their deeper levels aren't checked.", "On 16 measured polarisabilities (of hydrides, halides, three metallocenes and OsO4), ωB97M-V is off by a mean of 0.31 Å³ (3.6%), which passes the limit of 6% that was set beforehand, as do its trends. It had no case like this one, so this counts as unchecked."], "vertical_ionisation_energy_eV": {"ωB97M-V": 9.55, "PBE0-D3(BJ)": 9.17, "r²SCAN-D4": 8.96, "B2GP-PLYP-D3(BJ)": 9.31, "CCSD(T)": 9.42}, "Hartree–Fock_orbitals_[binding_eV,kinetic_eV,electrons]": [[10.2, 13.7, 6, "moved to the ionisation energy"], [11.3, 12.5, 6], [11.6, 13.1, 4], [12.1, 18.4, 6], [12.8, 14.0, 2], [24.4, 11.6, 6], [24.9, 10.2, 2], [44.0, 41.0, 6], [71.5, 27.8, 2]], "BEB_cross_section_Å²": {"10 eV": 0.301, "12 eV": 2.1, "15 eV": 7.23, "20 eV": 13.8, "30 eV": 20.6, "50 eV": 24.2, "70 eV": 23.8, "100 eV": 21.8, "200 eV": 15.9, "500 eV": 8.74, "1000 eV": 5.16}, "its_peak": {"eV": 55, "Å²": 24.3}, "BEB_rate_coefficient_for_Maxwellian_electrons_m³_per_s": {"kT = 2 eV": {"value": 1.2e-15, "with_the_methods'_highest_and_lowest_ionisation_energies": [1.2e-15, 1.5e-15]}, "kT = 3 eV": {"value": 8.7e-15, "with_the_methods'_highest_and_lowest_ionisation_energies": [8.7e-15, 1e-14]}, "kT = 5 eV": {"value": 5e-14, "with_the_methods'_highest_and_lowest_ionisation_energies": [5e-14, 5.5e-14]}, "kT = 10 eV": {"value": 2.2e-13, "with_the_methods'_highest_and_lowest_ionisation_energies": [2.2e-13, 2.3e-13]}}, "on_G₀W₀'s_levels": {"G₀W₀_levels_[binding_eV,kinetic_eV,electrons,make-up]": [[9.8, 14.0, 6, "100% I 5p"], [10.6, 12.8, 6, "95% I 5p"], [11.0, 13.8, 4, "76% I 5p, 23% Zr 4d"], [11.2, 19.1, 6, "75% I 5p, 21% Zr 4d"], [11.9, 14.1, 2, "82% I 5p"], [20.9, 11.7, 6, "92% I 5s"], [21.1, 10.4, 2, "83% I 5s"], [38.2, 40.7, 6, "98% Zr 4p"], [62.9, 27.9, 2, "98% Zr 4s", "DFT's"]], "BEB_cross_section_Å²": {"10 eV": 0.155, "12 eV": 2.81, "15 eV": 8.5, "20 eV": 15.3, "30 eV": 22.8, "50 eV": 26.5, "70 eV": 26.0, "100 eV": 23.7, "200 eV": 17.1, "500 eV": 9.4, "1000 eV": 5.54}, "its_peak": {"eV": 54, "Å²": 26.6}, "BEB_rate_coefficient_for_Maxwellian_electrons_m³_per_s": {"kT = 2 eV": 1.4e-15, "kT = 3 eV": 1e-14, "kT = 5 eV": 5.7e-14, "kT = 10 eV": 2.4e-13}, "agreement": "Its first level, at 9.75 eV, is 1% below ωB97M-V's vertical ionisation energy without its spin–orbit shift. Its peak is 10% above that on Hartree–Fock's levels, and its rate at kT = 3 eV is 16% above theirs."}, "in_ωB97M-V": {"dipole_moment_D": 0.0, "mean_polarisability_Å³": 27.4}, "atoms_in_ωB97X-D3(BJ)_Å": "Zr 0.000 0.000 0.000; I 0.629 -2.556 0.141; I 0.108 0.794 -2.511; I 1.701 1.406 1.440; I -2.441 0.360 0.928", "run_times": ["ωB97X-D3(BJ) relaxations of a neutral species, with its vibrations, and its single points in four functionals and with spin–orbit coupling, and its ions at that structure, its Hartree–Fock orbitals and its dipole in small fields, in PySCF (5 atoms): 1,467 s on 8 vCPUs (AMD EPYC).", "ωB97X-D3(BJ) single points of a neutral and its cation, with the neutral's Hartree–Fock orbitals and G0W0 levels, in PySCF (5 atoms): 99 s on 8 vCPUs (AMD EPYC)."]}